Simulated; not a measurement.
{"formula": "K2AgNiCl6", "space_group": "I4/m", "property": "magnetic ground state among collinear orders", "method": {"name": "r²SCAN+U (U = 2.4 eV on Ni)", "program": "dft", "known_error": "On oxides and halides with a U in our tests, it told rightly whether a magnet has a net moment or is an antiferromagnet in 158 of 184, missed measured ordered moments by 0.3 μB on average, and gave an order to 10 of 11 that really have none. Its competing phases and elements may have used any of our builds. Put on one zero, their energies agreed within 0.13 meV per atom in nine of ten, but about one magnetic run in fifty ended in another state."}, "notes": ["The moments are spins alone, and a site's is that within a sphere whose radius is about 0.4 of its atom's shortest bond.", "A label such as Cl2 counts that element's sites, in the structure's order.", "With a U, an order of the d orbitals can distort a crystal far more than it really does."], "caution": "Some of these results are doubtful; see the notes after them.", "values": {"magnetic_order": "ferrimagnetic", "kind_of_order_is_decided_in_this_method": false, "net_moment_μB_per_formula_unit": 1.0, "magnetisation_T": 0.048, "site_moments_μB": {"Ag": -0.31, "Ni": 1.58, "Cl2": -0.07}, "list_of_orders_from_another_structure_or_filling": [{"order": "parallel spins on Ni with Ag opposed", "energy_meV_per_magnetic_atom": 0}, {"order": "spins opposed in 1/3 of the Ni–Ni pairs at 6.94 Å and 1/3 at 7.01 Å", "energy_meV_per_magnetic_atom": 53}, {"order": "spins opposed in 2/3 of the Ni–Ni pairs at 6.94 Å and 2/3 at 7.01 Å", "energy_meV_per_magnetic_atom": 107}, {"order": "spins opposed in 1/3 of the Ni–Ni pairs at 6.94 Å and 2/3 at 7.01 Å", "energy_meV_per_magnetic_atom": 141}, {"order": "spins opposed in all of the Ni–Ni pairs at 6.94 Å and none at 7.01 Å", "energy_meV_per_magnetic_atom": 148}]}, "structure": {"cell": {"a": 6.762, "c": 10.588}, "sites": [["K", "4d", 0, 0.5, 0.25], ["Ag", "2a", 0, 0, 0], ["Ni", "2b", 0, 0, 0.5], ["Cl", "4e", 0, 0, 0.2778], ["Cl", "8h", 0.1964, 0.3084, 0]], "relaxed_in": "r²SCAN+U (U = 2.4 eV on Ni)", "starting_structure": "a calculated one from the Open Quantum Materials Database"}, "ground_state": {"method": "r²SCAN+U", "program": "dft", "energy_above_hull_meV_per_atom": 32}, "notes_on_the_results": {"notes": ["By their coarse meshes of k-points, the list's energies can be several meV off.", "The runs in the list of orders had another structure, spin state or filling of the orbitals than the ground state, so their energies don't measure the coupling of its spins.", "The crystal's relaxation began in space group R-3 with 10 atoms in the primitive cell, and didn't keep that symmetry, though it ended within 0.03 Å of some that it had lacked.", "The magnetic order is undecided, since the lowest states are too close to rank with confidence. One of them has opposed spins and no net moment, and the values are for another. The pairs that Cl bridges at over 140° are Ag–Cl–Ni at 4.78 Å (155°) and 5.29 Å (180°), all opposed.", "This is the lowest state found from nine collinear starts. The list's distances and energies, per Ni, are from rougher runs with fewer k-points, on the structure to which parallel spins first relaxed. With the two compared states relaxed and with the full k-points, the best other state whose large spins aren't parallel (spins opposed in 2/3 of the pairs at 6.94 Å and 2/3 at 7.01 Å) lies 0.4 meV per Ni higher. The list leaves out the state without moments, which lies at +1087.", "Parallel spins gain 63 meV per Ni by a distortion that changes the crystal's symmetry, to which an opposed order led, and the comparison allows for that.", "The electrons with a U may settle in several states, and this is the lowest that a search found in this cell. The orbitals with a U have less symmetry than the starting structure, and the atoms were free to follow.", "The crystal has moments on Ag, which has no U, and in our tests on such compounds so narrow a gap in r²SCAN+U was typically a seventh of HSE06's."]}}